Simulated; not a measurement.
{"formula": "Zr2Pd4Au3", "space_group": "C2/m", "property": "optical response and colour of a metal", "method": {"name": "r²SCAN", "program": "dft", "known_error": "In our tests on 21 metals, its reflectance near 633 nm missed the measured one by 4 percentage points in the median, but by 19 to 28 in copper, TiN and AuAl₂, and in an earlier test by 38 in VN."}, "notes": ["The spectrum is that of independent particles, without local fields or spin–orbit coupling. The free electrons' damping isn't calculated, but taken as 0.1 eV. The transitions between bands are smeared by 0.1 eV, and their lifetimes, which would smooth peaks and dips, are left out.", "A reflectance is a flat surface's at normal incidence, and the colour is that of its mirror reflection in daylight. They and ε are means over polarisations. The film is free-standing and has that mean ε, and the sunlight is AM1.5G. The sphere is far smaller than the wavelength, and a value for a range is a mean over photon energy.", "r²SCAN puts the filled d bands of Au too high, so any transitions from them begin too low, in a true metal by some tenths of an eV.", "The lowest plasmon is taken as the first energy at which ε₁ rises through zero with an ε₂ under 2, or under 5 if that zero is sharp. The strongest peak of energy loss can lie far higher. Over 8 eV ε₁ often grazes zero, so the plasmon can be many eV wide, and another zero could have counted. Its energy hasn't been tested against measurement."], "structure": {"cell": {"a": 9.041, "b": 4.05, "c": 8.675, "beta": 107.36}, "sites": [["Zr", "4i", 0.3304, 0, 0.7773], ["Pd", "4i", 0.0019, 0, 0.3262], ["Pd", "4i", 0.3334, 0, 0.1076], ["Au", "2a", 0, 0, 0], ["Au", "4i", 0.3354, 0, 0.4421]], "relaxed_in": "r²SCAN", "starting_structure": "a calculated one from the Alexandria database"}, "values": {"unscreened_plasma_energy_of_free_electrons_eV": 3.46, "least_unscreened_plasma_energy_over_polarisations_eV": 3.12, "polarisation_of_plasmon_and_onset": "in the direction in which the crystal conducts best", "lowest_plasmon_eV": 11.76, "interband_onset_eV": null, "reflectance_percent": {"450 nm": 49, "550 nm": 52, "633 nm": 50, "650 nm": 50}, "permittivity_at_633_nm": {"ε1": 9.5, "ε2": 21}, "interband_ε2": {"0.5 eV": 60, "0.75 eV": 28, "1 eV": 20, "1.25 eV": 17, "1.5 eV": 19, "2 eV": 21, "3 eV": 18, "5 eV": 8.9}, "colour_CIELAB": {"L*": 77, "a*": -3, "b*": 2, "C*": 3}, "sunlight_absorbed_by_an_opaque_piece_percent": 47, "daylight_through_a_10_nm_film_percent": 19, "width_of_hyperbolic_range_eV": 0.0, "absorption_of_a_small_sphere_in_water_um2_per_um3": {"400 to 700 nm": 11, "700 to 1350 nm": 5.3}, "mean_interband_ε2_from_800_to_2500_nm": 25}, "ground_state": {"method": "r²SCAN", "program": "dft", "energy_above_hull_meV_per_atom": 7, "magnetic_order": "none"}, "notes_on_the_results": {"notes": ["The free electrons' plasma energy is 3.46 eV (3.8 along b, 3.5 at 23° from c and 3.1 at 41° from a). The plasmon is given for light polarised in the direction in which the crystal conducts best. That polarisation's ε₁ first rises through zero at 1.02 eV, but with an ε₂ of 17 that is too damped to count as a plasmon. The lowest zero that is sharp, or has little loss, is the plasmon at 11.76 eV.", "Up to 8 eV, the mean ε₂ of the transitions between bands has a local peak of 23 at 2.3 eV. For light polarised in the direction in which the crystal conducts best, the ε₂ of the transitions between bands is already over 1 at 0.3 eV, the lowest energy that is looked at, so no onset is given. A clear window, in which it stays under 1 just above the plasmon, is looked for only where the plasmon lies under 5 eV.", "At 633 nm, depending on the polarisation, the reflectance runs from 47 to 52%, a contrast of 5 points.", "The absorption of a small sphere of it in water has no strong, clear peak between 0.5 and 5 eV, but rises to 58 μm² per μm³ by 5 eV. The sphere's plasmon needs ε₁ near −3.5 and a small ε₂.", "From 3.05 eV to 3.98 eV, ε₁ is negative for one polarisation and positive for another, and that is the widest of several such stretches. But to count as hyperbolic it has to be larger in size than ε₂ in both, and no such range is 0.05 eV wide. Within that stretch it comes nearest at 3.78 eV, where ε is −1.6 + 14i at 43° from c and 2.4 + 21i at 26° from a."]}, "run_times": {"this_property": ["r²SCAN single point with independent-particle optics (9 atoms, 480 k-points, 240-point k-mesh for the optics, 154 bands, k·p interpolation between the k-points): 52 s on 16 vCPUs (AMD EPYC)."]}}